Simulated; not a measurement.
{"formula": "NbMnB2", "space_group": "Pnma", "property": "relaxed structure and formation energy", "method": {"name": "r²SCAN", "program": "dft", "known_error": "On magnetic metals in our tests, it missed measured formation enthalpies by 0.08 eV per atom and volumes by 2% on average. Its competing phases and elements may have used any of our builds. Put on one zero, their energies agreed within 0.13 meV per atom in nine of ten, but about one magnetic run in fifty ended in another state."}, "notes": ["A learned potential took the relaxation's first steps, and DFT finished it. No distortion of lower symmetry was looked for, except any that an order of spins or orbitals brings, so the crystal may be unstable against one.", "The hull is built from a list of measured and predicted phases of these elements, in the same method. Most of those were relaxed by a learned potential and then loosely by DFT, which in a few left the potential's cell as it was.", "In our tests the cohesive energies of 22 transition metals missed by 0.4 eV per atom on average, and a compound carries its elements' errors in proportion.", "The states at the Fermi level are averaged over about 0.1 eV.", "A label such as B1 counts that element's sites, in the structure's order.", "The formation energy is relative to bcc Nb, antiferromagnetic δ-Mn (lower in r²SCAN than its usual form) and α-rhombohedral B.", "Our list of phases has no other structure of this formula, so none was compared.", "r²SCAN can give a metal moments that are too large, or that the real one lacks, and can choose the wrong order."], "values": {"formation_energy_eV_per_atom": -0.571, "energy_above_hull_meV_per_atom": 88, "cohesive_energy_eV_per_atom": 6.08, "band_gap_eV": 0.0, "states_at_fermi_level_per_eV_per_atom": 0.35, "unenhanced_sommerfeld_coefficient_mJ_per_K2_per_mol_of_atoms": 0.83, "density_g_per_cm3": 7.13, "volume_Å3_per_atom": 9.86, "magnetic_order": "antiferromagnetic", "kind_of_order_is_decided_in_this_method": true, "net_moment_μB_per_formula_unit": 0.0, "dimensions_of_bonding": 3, "is_polar": false, "nearest_neighbours_Å": {"B–B": 1.81, "Mn–B": 2.08, "Nb–B": 2.42}, "neighbours": {"Nb": "9 B at 2.42 to 2.57 Å, 5 Mn (2 at 2.77, 2 at 2.78 and 1 at 2.96 Å) and 4 Nb (2 at 3.08 and 2 at 3.15 Å)", "Mn": "5 B (1 at 2.08, 3 at 2.12 and 1 at 2.20 Å), 4 Mn (2 at 2.37 and 2 at 3.08 Å) and 5 Nb (2 at 2.77, 2 at 2.78 and 1 at 2.96 Å)", "B1": "2 B at 1.81 Å (116° apart), 2 Mn at 2.08 and 2.12 Å and 5 Nb (2 at 2.42, 1 at 2.52 and 2 at 2.57 Å)", "B2": "2 B at 1.81 Å (116° apart), 3 Mn (2 at 2.12 and 1 at 2.20 Å) and 4 Nb (2 at 2.44, 1 at 2.45 and 1 at 2.51 Å)"}, "lowest_mixture_of_other_formulas": [{"formula": "MnB", "space_group": "Pnma", "share_of_atoms": 0.5, "formation_energy_eV_per_atom": -0.468, "structure_is_from": "the Materials Project"}, {"formula": "NbB", "space_group": "Cmcm", "share_of_atoms": 0.5, "formation_energy_eV_per_atom": -0.851, "structure_is_from": "the Materials Project"}], "energy_above_that_mixture_meV_per_atom": 88}, "structure": {"cell": {"a": 6.169, "b": 3.076, "c": 8.318}, "sites": [["Nb", "4c", 0.1351, 0.25, 0.131], ["Mn", "4c", 0.4903, 0.25, 0.8921], ["B", "4c", 0.1634, 0.25, 0.8286], ["B", "4c", 0.2437, 0.25, 0.4214]], "relaxed_in": "r²SCAN", "before_relaxation": {"source": "a guess, made by putting other elements into another crystal's structure, and relaxing or resizing it with learned potentials", "space_group": "Pnma", "cell": {"a": 6.226, "b": 3.078, "c": 8.376}, "sites": [["Nb", "4c", 0.1358, 0.25, 0.1317], ["Mn", "4c", 0.4893, 0.25, 0.8923], ["B", "4c", 0.1649, 0.25, 0.8286], ["B", "4c", 0.2446, 0.25, 0.4206]]}}, "notes_on_the_results": {"notes": ["The relaxed crystal is itself among the listed phases, one built by analogy with a form of NbNiB₂."]}, "run_times": {"relaxation_and_ground_state": ["The learned potential PET-OMat, first guess at the structure, which DFT may not use (16 atoms): 11 s on 4 vCPUs (AMD EPYC).", "r²SCAN single point, 2 runs (16 atoms): 11 s (300 k-points, light settings) and 15 s (60 k-points, spin-polarised) on 4 vCPUs (AMD EPYC).", "r²SCAN single point, 22 runs (spin-polarised): from 8 s (16 atoms, 320 k-points, light settings) to 44 s (32 atoms, 168 k-points, light settings) on 16 vCPUs (AMD EPYC), summing to 7.6 min.", "r²SCAN relaxation, 6 runs (spin-polarised): from 18 s (16 atoms, 216 k-points, 7 steps) to 58 s (32 atoms, 144 k-points, 6 steps) on 16 vCPUs (AMD EPYC), summing to 3.8 min.", "r²SCAN single point with band energies (16 atoms, 560 k-points, bands at 373 k-points, spin-polarised): 33 s on 16 vCPUs (AMD EPYC).", "Together these used 3.2 vCPU-hours."]}}